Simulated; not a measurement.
{"formula": "LiMgBeH5", "space_group": "C2/c", "property": "refractive index and optical absorption", "method": {"name": "r²SCAN by independent particles, moved to HSE06's gap, without excitons, local fields, phonons or spin–orbit coupling", "program": "dft", "known_error": "In our tests on 54 crystals with direct gaps over 1.2 eV, it missed the refractive index measured below the gap by 3% on average, while Abbe numbers were about a quarter too high, and absorption near the edge was often only half the measured."}, "notes": ["The remaining notes are on the crystal's structure and ground state.", "The gap in r²SCAN is typically 20 to 30% too narrow, by our tests."], "values": {"refractive_index_at_long_wavelengths": 1.76, "electronic_permittivity": 3.1, "refractive_index_at_589_nm": 1.8, "refractive_index_at_589_nm_by_polarisation": {"at 25° from a": 1.79, "along b": 1.79, "at 50° from c": 1.81}, "birefringence_at_long_wavelengths": 0.018, "birefringence_at_589_nm": 0.02, "abbe_number": 29, "onset_of_direct_absorption_at_1_per_μm_eV": 5.9, "onset_above_band_gap_eV": 0.98, "onset_of_direct_absorption_at_10_per_μm_eV": 6.55, "direct_absorption_at_589_nm_per_μm": 0, "efficiency_of_an_ideal_solar_cell_0.5_μm_thick_by_direct_absorption_percent": 0.0}, "structure": {"cell": {"a": 6.361, "b": 7.64, "c": 6.585, "beta": 114.79}, "sites": [["Li", "4e", 0, 0.3359, 0.25], ["Mg", "4a", 0, 0, 0], ["Be", "4e", 0, 0.6661, 0.25], ["H", "4e", 0, 0.1014, 0.25], ["H", "8f", 0.102, 0.2303, 0.6318], ["H", "8f", 0.1683, 0.4524, 0.9032]], "relaxed_in": "r²SCAN", "starting_structure": "a calculated one from the Alexandria database"}, "ground_state": {"method": "r²SCAN", "program": "dft", "energy_above_hull_meV_per_atom": 16, "magnetic_order": "none"}, "notes_on_the_results": {"notes": ["Every transition is moved up by 0.59 eV, which makes the least direct gap 5.53 eV, as in HSE06. The band gap in HSE06 is 4.92 eV, and without phonons nothing is absorbed between the two.", "The transition across r²SCAN's least direct gap, at Γ, is forbidden or nearly so: its Kane energy 2|p|²/m is under 0.01 eV. The first transition at that point whose mean Kane energy is 1 eV or more lies 1.26 eV higher.", "Direct absorption that is under 1 per μm, but can still matter in a thick piece, begins at the least direct gap of 5.53 eV.", "Some polarisation reaches 1 per μm at 5.69 eV, and at 6.07 eV all of them do, a spread of 0.38 eV. The first polarisation lies along b and the last at 11° from a, 90° apart.", "Up to 13 eV, the mean ε₂, smoothed by 0.1 eV, has a peak of 8.4 at 7.4 eV.", "The onsets share the error of HSE06's gap. In our tests on crystals other than halides to which it gave 4 to 6 eV, HSE06 missed 14 measured band gaps by 0.4 eV on average, nearly always too narrow, and 28 edges of absorption by as much, either way."]}, "run_times": {"this_property": ["HSE06 single point with band energies (16 atoms, 45 k-points, bands at 3 k-points): 10 s on 16 vCPUs (Intel Xeon).", "r²SCAN single point with independent-particle optics (16 atoms, 128 k-points, 64-point k-mesh for the optics, 58 bands, k·p interpolation between the k-points): 79 s on 4 vCPUs (Intel Xeon).", "r²SCAN single point with independent-particle optics (16 atoms, 128 k-points, 1 k-point for the optics, 26 empty bands): 12 s on 4 vCPUs (Intel Xeon).", "Together these used 8.7 vCPU-minutes."]}}